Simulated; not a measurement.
{"formula": "KLiCrO4", "space_group": "Pna2_1", "property": "band gap under pressure", "method": {"name": "r²SCAN, from cells of slightly less and more volume with the shape and atoms relaxed, at 0 K", "program": "dft", "known_error": "In our tests of r²SCAN on nine mostly stiff crystals without moments, the gap's dE/d ln V was on average 1.0 eV from the measured one and its dE/dP 7 meV per GPa, though a soft crystal's error per GPa can be many times that."}, "notes": ["The remaining notes are on the crystal's structure and ground state.", "In a chromate or an alkali metal's vanadate, the gap in r²SCAN can be too wide, as four were by 15 to 23% in our tests."], "caution": "Some of these results are doubtful; see the notes after them.", "values": {"gap_slope_with_pressure_meV_per_GPa": -14.6, "gap_slope_with_log_volume_eV": 0.45, "least_direct_gap_slope_with_log_volume_eV": 0.43, "hydrostatic_bulk_modulus_GPa": 30.7}, "structure": {"cell": {"a": 8.316, "b": 19.302, "c": 5.159}, "sites": [["K", "4a", 0.0213, 0.2356, 0], ["K", "4a", 0.1777, 0.5504, 0.5276], ["Li", "4a", 0.0029, 0.0566, 0.5439], ["Li", "4a", 0.193, 0.3444, 0.5428], ["Cr", "4a", 0.2026, 0.6768, 0.0438], ["Cr", "4a", 0.2171, 0.927, 0.5384], ["O", "4a", 0.0284, 0.6494, 0.1524], ["O", "4a", 0.0535, 0.9612, 0.6726], ["O", "4a", 0.1343, 0.4796, 0.0847], ["O", "4a", 0.1539, 0.1253, 0.6508], ["O", "4a", 0.1914, 0.9185, 0.2215], ["O", "4a", 0.2033, 0.6781, 0.7285], ["O", "4a", 0.2333, 0.7556, 0.1544], ["O", "4a", 0.2446, 0.352, 0.1712]], "relaxed_in": "r²SCAN", "starting_structure": "a measured one from the Crystallography Open Database"}, "ground_state": {"method": "r²SCAN", "program": "dft", "energy_above_hull_meV_per_atom": 0, "band_gap_eV": 3.12, "magnetic_order": "none"}, "notes_on_the_results": {"notes": ["With 2% less and more volume (steps of 0.02 in ln V), and the shape and atoms relaxed, the pressure changes by +0.65 and −0.58 GPa, which is a bulk modulus of 30.7 GPa. Each 1% of volume changes a by 0.31%, b by 0.38% and c by 0.31%.", "The r²SCAN gap changes by −8 meV when squeezed and by +10 meV when stretched, so dE/d ln V is 0.45 eV and dE/dP is −14.6 meV per GPa.", "The gap stays direct, so the least direct gap has nearly the same slope.", "A slope of under 1 eV in the volume is within the method's error, so even its sign is unsure."]}, "run_times": {"this_property": ["r²SCAN relaxation in a fixed cell, 6 runs (56 atoms, 48 k-points): from 58 s (4 steps) to 2.6 min (6 steps) on 16 vCPUs, summing to 11 min.", "r²SCAN single point with band energies, 3 runs (56 atoms, 12 k-points, bands at 32 k-points): 48 to 56 s each on 16 vCPUs (Intel Xeon), summing to 2.7 min.", "Together these used 3.6 vCPU-hours."]}}